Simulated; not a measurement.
{"formula": "Cu2O", "space_group": "Pn-3m", "property": "a dopant's or impurity's charge states, levels and formation energy", "of": {"defect": "Sn on Cu's site"}, "series": ["Guests on Cu's site in Cu2O (Pn-3m)", "Sn on Cu's site in different crystals"], "results": {"r²SCAN": {"method": {"name": "r²SCAN supercell at one k-point, searched from several starting structures in PBEsol, corrected for its size, and set against HSE06's band edges, with the energies of the states that are stable or nearly so from a larger supercell of 120 atoms", "program": "VASP 6.6.1 for the supercells and the alignment of the band edges, and our DFT code for the host's permittivities, gap in HSE06 and competing phases, with our own scripts for the search, the relaxations and the size correction", "known_error": "As it's run here, against 16 measured levels of s and p elements on a site (12 in Si or Ge), this method was 0.09 eV off on average, or 7% of the gap (34% at worst), where guessing mid-gap is 31% off. That passed our mark. It gave no value for 2 more. The tests of the method as it's run here weren't blind: the calculation, and our rules for which values count, were refined after results on those cases had been seen, though nothing was fitted to them. Formation energies were checked only for 8 interstitial 3d metals in Si, and were 0.43 eV (16%) from measured ones on average, and mostly too low.", "formation_energies": "They are VASP's, all lowered by 0.04 eV, which is our DFT code's difference from it on single points at a charge of +1, each with its own elements. That is because VASP's PAW files here are lighter."}, "values": {"host_band_gap_in_HSE06_eV": 2.03, "stable_charges": [1, 0, -1], "transition_levels": [{"charges": "+1/0", "above_valence_band_eV": 1.49, "below_conduction_band_eV": 0.54}, {"charges": "0/-1", "above_valence_band_eV": 1.93, "below_conduction_band_eV": 0.1}], "formation_energy_with_fermi_level_at_valence_band_top_eV": {"+1": 1.95, "0": 3.44, "-1": 5.37}, "formation_energy_with_fermi_level_in_mid_gap_eV": 2.97, "growth_for_these_energies": {"favours_the_defect": "most", "chemical_potentials_from_elements_at_0_K_eV": {"Sn": -2.47, "Cu": 0.0}, "in_equilibrium_with": ["the phases into which the crystal would decompose, in its place", "elemental Cu", "solid CuO from the Materials Project", "solid SnO₂ from the Materials Project"]}, "unpaired_electrons": {"+1": 0, "0": 1, "-1": 0}, "capture_of_a_carrier": {"charge_before": 0, "captures": "hole", "zero_phonon_line_eV": 1.49, "relaxation_energy_eV": 0.09, "mean_phonon_energy_meV": null, "huang_rhys_factor": null, "classical_barrier_to_nonradiative_capture_eV": null, "emission_peak_if_radiative_eV": 1.4, "emission_width_at_300_K_eV": 0.16}}, "bader_charges": {"method": "Bader's partition of r²SCAN's density in our DFT code, on VASP's structures and spins, in units of e. They are usually much smaller than formal charges.", "by_the_cell's_charge": {"+1": {"guest": 0.91, "atom_that_it_replaces": 0.57, "nearest_neighbours": [{"element": "O", "count": 2, "mean_charge": -1.18, "in_the_perfect_crystal": -1.15}]}, "0": {"guest": 0.67, "atom_that_it_replaces": 0.57, "nearest_neighbours": [{"element": "O", "count": 2, "mean_charge": -1.19, "in_the_perfect_crystal": -1.15}]}, "−1": {"guest": 0.75, "atom_that_it_replaces": 0.57, "nearest_neighbours": [{"element": "Cu", "count": 2, "mean_charge": 0.33, "in_the_perfect_crystal": 0.57}, {"element": "O", "count": 2, "mean_charge": -1.19, "in_the_perfect_crystal": -1.15}]}}}, "second_code": {"method": "Our DFT code repeated the stable states in r²SCAN as single points on VASP's structures and spins, with its own PAW files and its own energies of the elements. It then searched each for a lower electronic state, with the spin free and the atoms held. The structures, the band edges, any change in a larger supercell and any hydrogen-like estimate are taken from the first calculation, so those aren't checked.", "levels_above_valence_band": {"(+1/0)": {"VASP_eV": 1.49, "dft_eV": 1.48, "difference_as_percent_of_the_gap": -0.4}, "(0/−1)": {"VASP_eV": 1.93, "dft_eV": 1.99, "difference_as_percent_of_the_gap": 2.8}}, "formation_energy_from_the_elements_in_mid_gap": {"VASP_eV": 0.54, "dft_eV": 0.5, "difference_as_percent": -7.8}, "search_by_charge": {"+1": "It found no state more than 0.05 eV lower.", "0": "It found no state more than 0.05 eV lower.", "−1": "It found no state more than 0.05 eV lower."}}, "g0w0": {"method": "Our DFT code ran G₀W₀ from r²SCAN, without spin–orbit coupling, on the host's own cell, with a k-mesh of 4×4×4, and on the defect's closed shells, with the supercell's 54 sites and one k-point. A closed shell's quasiparticle gives the level with the atoms held, and our own code corrects that for the cell's size, taking its charge as a point. VASP's energy of the relaxation that follows is added where an electron leaves, and subtracted where one arrives. A level that takes several electrons at once is the mean of its steps. These levels weren't converged in the cell's size or checked against measurements, and a d or f level can depend strongly on the functional from which G₀W₀ starts.", "host's_gap_eV": 1.7, "levels": {"(+1/0)": {"r²SCAN's_level_as_percent_of_HSE06's_gap": 73, "G₀W₀'s_level_above_its_valence_band_eV": 1.09, "as_percent_of_its_gap": 64, "steps": [{"from_charge": 1, "to_charge": 0, "G₀W₀'s_level_with_the_atoms_held_eV": 1.27, "r²SCAN's_relaxation_energy_eV": 0.08, "change_in_a_larger_supercell_eV": -0.1}]}, "(0/−1)": {"r²SCAN's_level_as_percent_of_HSE06's_gap": 95, "G₀W₀'s_level_above_its_valence_band_eV": 1.63, "as_percent_of_its_gap": 95, "steps": [{"from_charge": -1, "to_charge": 0, "G₀W₀'s_level_with_the_atoms_held_eV": 1.13, "r²SCAN's_relaxation_energy_eV": 0.31, "change_in_a_larger_supercell_eV": 0.18}]}}}}, "HSE06": {"method": {"name": "HSE06 supercell at one k-point, with the atoms relaxed from where r²SCAN left them after a search in PBEsol, and corrected for its size, with r²SCAN's changes of energy in a larger supercell of 120 atoms", "program": "Our DFT code, after the semilocal runs in VASP 6.6.1, with our own scripts for the search, the relaxations and the size correction", "known_error": "As it's run here, against 18 measured levels of s and p elements on a site (13 in Si or Ge), this method was 0.08 eV off on average, or 9% of the gap (36% at worst), and mostly too high, where guessing mid-gap is 32% off. That passed our mark. The tests of the method as it's run here weren't blind: the calculation, and our rules for which values count, were refined after results on those cases had been seen, though nothing was fitted to them."}, "values": {"host_band_gap_eV": 2.03, "stable_charges": [1, 0, -1], "transition_levels": [{"charges": "+1/0", "above_valence_band_eV": 1.28, "below_conduction_band_eV": 0.75}, {"charges": "0/-1", "above_valence_band_eV": 1.93, "below_conduction_band_eV": 0.1}], "capture_of_a_carrier": {"charge_before": 0, "captures": "hole", "zero_phonon_line_eV": 1.28, "relaxation_energy_eV": 0.14, "mean_phonon_energy_meV": 50, "huang_rhys_factor": null, "classical_barrier_to_nonradiative_capture_eV": 2.4, "emission_peak_if_radiative_eV": 1.15, "emission_width_at_300_K_eV": 0.23}}}, "DD-RSH-CAM": {"method": {"name": "DD-RSH-CAM supercell at one k-point, with the atoms relaxed from where r²SCAN left them after a search in PBEsol, and corrected for its size, with r²SCAN's changes of energy in a larger supercell of 120 atoms", "program": "Our DFT code, after the semilocal runs in VASP 6.6.1, with our own scripts for the search, the relaxations and the size correction", "known_error": "As it's run here, against 16 measured levels of s and p elements on a site (13 in Si or Ge), this method was 0.10 eV off on average, or 10% of the gap (42% at worst), and mostly too high, where guessing mid-gap is 31% off. That passed our mark. It gave no value for 2 more. The tests of the method as it's run here weren't blind: the calculation, and our rules for which values count, were refined after results on those cases had been seen, though nothing was fitted to them."}, "values": {"host_band_gap_eV": 2.34, "stable_charges": null, "transition_levels": [{"charges": "+1/0", "above_valence_band_eV": null, "below_conduction_band_eV": null}]}}}, "agreement": "The functionals r²SCAN and HSE06 agree that this defect can turn positive (a donor level) or negative (an acceptor level), and that it is stable at a charge of +1, 0 and −1. A level counts here however deep it is, and needn't dope the crystal. The defect has no settled list of charges in DD-RSH-CAM. Of the levels that can be compared, (+1/0) differs most: r²SCAN and HSE06 put it 73% and 63% of the way up their gaps, and differ by 10% of the gap. Levels that aren't settled in DD-RSH-CAM are left out of this comparison, and may differ more. These results aren't independent: the hybrids start from r²SCAN's structures and spins, or from each other's, and try no other charge, and r²SCAN takes HSE06's band edges.", "formation_energy_from_the_elements_in_mid_gap": {"about": "The guest comes from its element at 0 K, and any atom that it replaces returns to its own, so no compound limits their chemical potentials. The Fermi level is in the middle of HSE06's gap, and each method has its own lowest charge there. The elements have r²SCAN's structures and magnetic orders in each method, but for weak moments and moves worth under 0.05 eV, and any change that r²SCAN found in a larger supercell is added in each. Unless it's noted otherwise, the r²SCAN and rev-vdW-DF2 values are VASP's, shifted by our DFT code's difference from it on single points in r²SCAN. The HSE06 value comes from the same code and supercells as its levels, with no dispersion forces. The rev-vdW-DF2 value comes from single points in VASP on r²SCAN's structures and spins, at each charge within 0.5 eV of the lowest in r²SCAN. HSE06's and rev-vdW-DF2's formation energies haven't been checked against measurements.", "r²SCAN": {"program": "VASP, shifted towards our DFT code", "charge": 1, "energy_eV": 0.5}, "HSE06": {"program": "our DFT code", "charge": 1, "energy_eV": 1.33, "by_charge_with_fermi_level_at_valence_band_top_eV": {"+1": 0.32, "0": 1.6, "−1": 3.53}}, "rev-vdW-DF2": {"program": "VASP, shifted towards our DFT code", "charge": 1, "energy_eV": 0.4}, "agreement": {"on_the_sign": "they agree", "spread_eV": 0.93, "spread_as_percent_of_the_mean_size": 125}}, "explaining_quantities": {"about": "These are for the first supercell, and the charges that came out stable, except those whose energy is only an estimate. Each functional relaxes from the last one's structure, and stops once it's predicted to gain under 8 meV more (16 in r²SCAN, after its first step), so distances may be a few hundredths of an Å off its own minimum, or still the last one's. One k-point can split bonds that should be equal, by as much as 6% for a soft centre in a narrow gap, and so a splitting of that size doesn't show a real distortion. A guest's move off its site may be false too. Orbitals are Kohn–Sham ones at the supercell's one k-point, which misses the band edges, and count from that functional's own valence-band top with no correction for the cell's charge, so they aren't transition levels. The nearest atoms needn't all be bonded.", "host_band_edges_on_r²SCAN's_structure_with_the_mean_potentials_aligned": {"r²SCAN": {"valence_band_top_eV": 0.0, "conduction_band_bottom_eV": 0.79}, "HSE06": {"valence_band_top_eV": -0.82, "conduction_band_bottom_eV": 1.21}}, "host_static_permittivity_in_r²SCAN_principal_values": [9.2, 9.2, 9.2], "r²SCAN": {"moments_and_shares": "within VASP's atomic spheres", "nearest_atoms_of_the_replaced_atom_Å": {"O": [1.84, 1.84]}, "by_charge": {"+1": {"nearest_atoms_Å": {"O": [2.23, 2.25]}, "guest_off_its_site_Å": 0.05, "largest_move_of_a_host_atom_Å": 0.44, "the_cell's_moment_μB": 0, "highest_filled_orbital": {"eV": -0.15, "percent_on_the_guest": 0}, "lowest_empty_orbital": {"eV": 0.98, "percent_on_the_guest": 23}}, "0": {"nearest_atoms_Å": {"O": [2.28, 2.28]}, "guest_off_its_site_Å": 0.0, "largest_move_of_a_host_atom_Å": 0.45, "the_cell's_moment_μB": 1, "moment_on_the_guest_μB": 0.16, "highest_filled_orbital": {"eV": 0.91, "percent_on_the_guest": 17}, "lowest_empty_orbital": {"eV": 1.04, "percent_on_the_guest": 22}}, "-1": {"nearest_atoms_Å": {"O": [2.31, 2.31], "Cu": [2.44, 2.45]}, "guest_off_its_site_Å": 0.02, "largest_move_of_a_host_atom_Å": 0.61, "the_cell's_moment_μB": 0, "highest_filled_orbital": {"eV": 0.5, "percent_on_the_guest": 10}, "lowest_empty_orbital": {"eV": 1.23, "percent_on_the_guest": 17}}}}, "HSE06": {"moments_and_shares": "Hirshfeld's and Voronoi's, in our DFT code", "nearest_atoms_of_the_replaced_atom_Å": {"O": [1.84, 1.84]}, "by_charge": {"+1": {"nearest_atoms_Å": {"O": [2.2, 2.22]}, "guest_off_its_site_Å": 0.04, "largest_move_of_a_host_atom_Å": 0.4, "the_cell's_moment_μB": 0, "highest_filled_orbital": {"eV": -0.16, "percent_on_the_guest": 0}, "lowest_empty_orbital": {"eV": 1.85, "percent_on_the_guest": 27}}, "0": {"nearest_atoms_Å": {"O": [2.27, 2.27]}, "guest_off_its_site_Å": 0.01, "largest_move_of_a_host_atom_Å": 0.44, "the_cell's_moment_μB": 1, "moment_on_the_guest_μB": 0.28, "highest_filled_orbital": {"eV": 1.27, "percent_on_the_guest": 25}, "lowest_empty_orbital": {"eV": 1.94, "percent_on_the_guest": 26}}, "-1": {"nearest_atoms_Å": {"O": [2.3, 2.3], "Cu": [2.45, 2.47]}, "guest_off_its_site_Å": 0.01, "largest_move_of_a_host_atom_Å": 0.56, "the_cell's_moment_μB": 0, "highest_filled_orbital": {"eV": 0.91, "percent_on_the_guest": 14}, "lowest_empty_orbital": {"eV": 2.18, "percent_on_the_guest": 23}}}}, "DD-RSH-CAM": {"moments_and_shares": "Hirshfeld's and Voronoi's, in our DFT code", "nearest_atoms_of_the_replaced_atom_Å": {"O": [1.84, 1.84]}, "by_charge": {"+1": {"is_settled": false, "nearest_atoms_Å": {"O": [2.17, 2.19]}, "guest_off_its_site_Å": 0.03, "largest_move_of_a_host_atom_Å": 0.37, "the_cell's_moment_μB": 0, "highest_filled_orbital": {"eV": -0.1, "percent_on_the_guest": 5}, "lowest_empty_orbital": {"eV": 2.33, "percent_on_the_guest": 29}}, "0": {"is_settled": false, "nearest_atoms_Å": {"O": [2.28, 2.28]}, "guest_off_its_site_Å": 0.01, "largest_move_of_a_host_atom_Å": 0.44, "the_cell's_moment_μB": 1, "moment_on_the_guest_μB": 0.22, "highest_filled_orbital": {"eV": 1.6, "percent_on_the_guest": 26}, "lowest_empty_orbital": {"eV": 2.81, "percent_on_the_guest": 20}}}}}, "structure": {"host": {"relaxed_in": "r²SCAN", "relaxed_by": "our DFT code", "origin_choice": 2, "cell": {"a": 4.247}, "sites": [["Cu", "4b", 0, 0, 0], ["O", "2a", 0.25, 0.25, 0.25]], "starting_structure": "a measured one from the Crystallography Open Database"}, "defect_in_r²SCAN": {"supercell_vectors_Å": [[0.0, -4.247, -8.493], [-8.493, 0.0, 4.247], [-4.247, 8.493, 0.0]], "the_16_nearest_atoms_from_the_guest_by_charge_Å": {"+1": [["O", -1.32, -1.28, -1.27], ["O", 1.27, 1.3, 1.32], ["Cu", 2.1, -2.1, -0.02], ["Cu", -0.04, 2.08, -2.12], ["Cu", 2.08, -0.02, -2.13], ["Cu", -2.13, 2.08, 0.0], ["Cu", -0.03, -2.13, 2.1], ["Cu", -2.11, 0.0, 2.13], ["Cu", 2.26, 2.26, 0.14], ["Cu", 2.26, 0.11, 2.3], ["Cu", -0.17, -2.29, -2.26], ["Cu", 0.08, 2.29, 2.28], ["Cu", -2.35, -2.27, -0.12], ["Cu", -2.36, -0.15, -2.26], ["O", 1.0, -3.16, 0.99], ["O", 0.97, 0.98, -3.19]], "0": [["O", -1.34, -1.33, -1.28], ["O", 1.34, 1.32, 1.3], ["Cu", 0.04, -2.03, 2.07], ["Cu", -0.04, 2.04, -2.09], ["Cu", -2.11, 2.08, 0.03], ["Cu", 2.11, -2.08, -0.03], ["Cu", 2.07, 0.0, -2.13], ["Cu", -2.08, -0.01, 2.14], ["Cu", -0.14, -2.27, -2.26], ["Cu", 0.13, 2.27, 2.27], ["Cu", 2.31, 0.13, 2.27], ["Cu", -2.32, -0.14, -2.27], ["Cu", 2.33, 2.29, 0.12], ["Cu", -2.34, -2.3, -0.11], ["O", -3.17, 1.0, 1.07], ["O", 1.08, -3.16, 1.04]], "-1": [["O", 1.41, 1.39, 1.19], ["O", -1.36, -1.4, -1.24], ["Cu", 0.17, -1.6, 1.83], ["Cu", -0.16, 1.62, -1.83], ["Cu", -2.02, 2.09, -0.09], ["Cu", 2.0, -2.11, 0.06], ["Cu", 1.95, 0.16, -2.2], ["Cu", -1.96, -0.18, 2.19], ["Cu", 2.29, 0.15, 2.2], ["Cu", 0.21, 2.26, 2.25], ["Cu", -2.26, -0.16, -2.25], ["Cu", -0.17, -2.27, -2.31], ["O", 2.92, -1.0, -1.12], ["O", -2.94, 0.98, 1.11], ["Cu", -2.38, -2.32, -0.05], ["Cu", 2.4, 2.32, -0.02]]}}}, "notes": {"on all the methods": ["Charges from +3 to −1 were calculated, in a supercell of 54 atoms whose images lie 9.5 Å apart. There, at one mean-value k-point, away from Γ, VASP relaxed 41 defect structures with PBEsol, and then, with r²SCAN, the best at each charge that the defect held. A relaxation stops, often at its first step in the second functional, once it is predicted to gain under 4 meV more in the first or 8 meV in the second (16 after its first step), and that gain is counted. One that runs out of steps may have up to 50 meV left. The size correction (after Kumagai and Oba) uses a static permittivity of 9.2. Of the structures in PBEsol, 20 began from random distortions, at charges of +1, 0 and −1. Where PBEsol left other forms near the best there, the lowest few were relaxed in r²SCAN too. Last, four in PBEsol began from the best structure of a nearby charge. That stage found no clearly lower state that is counted. Since the first supercell's size can decide between close structures, two more of them, at a charge of −1, were relaxed in r²SCAN in a larger one too. No clearly lower state came of that.", "Only the nearest neighbours are listed, so longer bonds may be left out.", "Every value leaves out spin–orbit coupling, which in r²SCAN narrows the host's gap by 0.09 eV (11%).", "The host was relaxed with its symmetry kept. On a coarser k-mesh that both codes took, VASP's gap with the supercell's PAW files differs from our DFT code's in HSE06 by +0.007 eV (+0.4%), and in DD-RSH-CAM by +0.018 eV (+0.8%).", "DD-RSH-CAM's share of exact exchange comes from the electronic permittivity in r²SCAN, and wasn't made self-consistent. Fitted to the screening in the random-phase approximation on r²SCAN's bands, its inverse range is 1.37 Å⁻¹.", "The search can still miss a lower structure. In 91 settled defects of a random sample, twelve further random starting structures at each charge that they held lowered the least energy at some Fermi level by over 0.1 eV in 11, in r²SCAN's first supercell. The median of those falls was 0.4 eV (17% of the gap), and the largest 1.9 eV. Counting unstable charges too, 27 of 424 states fell by over 0.1 eV. This record's values include no such further random structures.", "To scale any error here, 0.1 eV is 4.9% of this crystal's gap in HSE06. The tests and other runs of ours that the methods' notes cite mostly used earlier builds of the programs."], "on r²SCAN": ["Aligned by the mean electrostatic potential, HSE06's valence-band top lies 0.82 eV below r²SCAN's, and its conduction-band bottom 0.42 eV above r²SCAN's, whose gap is 0.79 eV with the supercell's settings. Unless it is said below, a deep level stays put while those edges move, so its depth changes by that edge's shift.", "With r²SCAN, VASP also relaxed the states that are stable or nearly so in a larger supercell, of 120 atoms whose images lie 12.7 Å apart, and corrected them likewise. That changed their energies by +0.03 eV at +1, −0.06 eV at 0 and +0.12 eV at −1. The results include those changes, while the structures and the relaxation that follows a capture are the first cell's. Any other charge takes the change of the nearest one that was repeated. Counting from the valence-band top, the first cell alone gave (+1/0) at 1.59 eV; (0/−1) at 1.75 eV. A still larger cell might move (0/−1) by up to as much again, either way.", "At a charge of +1, it has 2 O at 2.24 Å, where Cu had 2 O at 1.84 Å. At a charge of 0, with one unpaired electron and 50% of the atoms' spin on one Sn and two Cu, it has 2 O at 2.28 Å, where Cu had 2 O at 1.84 Å. At a charge of −1, it has 2 O at 2.31 Å and 2 Cu at 2.44 Å, where Cu had 2 O at 1.84 Å.", "These energies put the crystal 34 meV per atom above its competing phases of other formulas, so it is taken as level with them, which narrows the chemical potentials' range or fixes them.", "At a charge of 0 the defect can capture a hole from the valence-band top, which frees 1.49 eV. The atoms then move, by 2.1 amu^½ Å in mass-weighted distance, and give 0.09 eV to phonons, so the emission peaks at 1.40 eV. Of that relaxation, 0.02 eV is the correction for the cell's size, mostly for the ions' polarisation beyond it. The motion and its forces are only those within the cell. They relax too little within the cell for the phonons' energy to be told from noise, but by a classical estimate the band is 0.16 eV wide at half its height at 300 K. As it came, that energy is 44 meV, for a Huang–Rhys factor of 2.0, which is only for information. The two states' parabolas cross 5.6 eV up, which is the classical barrier to capture without light. Any error in HSE06's gap passes into these energies. With so little relaxation the barrier can't be told from noise either. In our tests of an earlier version of this method in GaN, emission peaks were 0.15 to 0.9 eV too low, or 4 to 26% of its gap.", "O₂ is taken as no richer than at 1000 K and 1 bar, and all else is at 0 K.", "The supercell's shape and volume were held, and the strain around this Sn reaches its images, so the formation energies may be too high or too low.", "The level (0/−1) lies inside r²SCAN's own conduction band, and would leave the gap if it moved with that edge to HSE06's. The level (0/−1) lies so near the conduction-band bottom that the charge −1 may not be stable.", "The chemical potentials rest on energies at 0 K in r²SCAN, by our DFT code, of the elements, the host and any competing phases, each relaxed within its symmetry and searched for lower magnetic states in small cells. Those phases were picked from lists of known and predicted crystals by earlier calculations and learned potentials' estimates, so one may have been missed. Unmeasured cells that seem to be only the host with a little of the guest weren't counted.", "Between the charges 0 and −1 this Sn's Bader charge changes by only 0.08 e, so the carriers that make that difference probably lie mostly on the host's atoms."], "on HSE06": ["Our DFT code then relaxed the perfect cell and three of the defect's structures in HSE06, on the same lattice. The perfect cell's atoms moved by up to 0.01 Å, which gained 0.01 eV, and the defect's structures were given the same moves beforehand. The valence-band top is the perfect cell's highest level, moved by HSE06's step from its k-point to the true top, and the gap of 2.0 eV is HSE06's by our DFT code.", "At each structure's end our DFT code searched for a lower electronic state, with the net spin free. The atoms were held in that search, so it can miss a state that is lower only once they have moved. For the states that count it found none more than 0.03 eV lower.", "With r²SCAN, VASP also relaxed the states that are stable or nearly so in a larger supercell, of 120 atoms whose images lie 12.7 Å apart, and corrected them likewise. That changed their energies by +0.03 eV at +1, −0.06 eV at 0 and +0.12 eV at −1. HSE06 wasn't run in that cell, and its energies at those charges are given the same changes. A still larger cell might move a level by up to as much again, either way. Any other charge takes the change of the nearest one that was repeated.", "As the Fermi level rises through the gap, the defect's charge goes from +1 to 0, then −1. (+1/0) lies 1.28 eV above the valence-band top and 0.75 eV below the conduction-band bottom. (0/−1) lies 1.93 eV above the valence-band top and 0.10 eV below the conduction-band bottom.", "Counting from the valence-band top, the study from r²SCAN's energies, in the same gap, has (+1/0) at 1.49 eV; (0/−1) at 1.93 eV.", "At a charge of +1, it has 2 O at 2.21 Å, where Cu had 2 O at 1.84 Å. At a charge of 0, with one unpaired electron and 56% of the atoms' spin on one Sn and two Cu, it has 2 O at 2.27 Å, where Cu had 2 O at 1.84 Å. At a charge of −1, it has 2 O at 2.30 Å and 2 Cu at 2.46 Å, where Cu had 2 O at 1.84 Å.", "The defect's own relaxation in HSE06 gained 0.04 eV at +1, 0.05 eV at 0 and 0.08 eV at −1.", "At a charge of 0 the defect can capture a hole from the valence-band top, which frees 1.28 eV. The atoms then move, by 2.1 amu^½ Å in mass-weighted distance, and give 0.14 eV to phonons, so the emission peaks at 1.15 eV. Of that relaxation, 0.03 eV is the correction for the cell's size, mostly for the ions' polarisation beyond it. The motion and its forces are only those within the cell. By the forces that set off that motion, the phonons' mean energy is 50 meV. That makes the band 0.19 eV wide at half its height in the cold, and 0.23 eV at 300 K. The two states' parabolas cross 2.4 eV up, which is the classical barrier to capture without light. Any error in HSE06's gap passes into these energies. Stiff modes rule the phonons' mean energy, and far softer ones the atoms' motion, so that Huang–Rhys factor can't be trusted. This hybrid's light, as it's calculated here, wasn't checked against measurement.", "The level (0/−1) lies so near the conduction-band bottom that the charge −1 may not be stable."], "on DD-RSH-CAM": ["Our DFT code then relaxed the perfect cell and three of the defect's structures in DD-RSH-CAM, on the same lattice. The perfect cell's atoms moved by up to 0.01 Å, which gained 0.01 eV, and the defect's structures were given the same moves beforehand. The valence-band top is the perfect cell's highest level, moved by DD-RSH-CAM's step from its k-point to the true top, and the gap of 2.3 eV is DD-RSH-CAM's by our DFT code. DD-RSH-CAM's share of exact exchange falls from 100% at short range to 12% at long range, which is the inverse of the crystal's electronic permittivity, and is half way between at 0.3 Å. In our tests DD-RSH-CAM gives Cu₂O its measured gap, but makes those of CuCl, CuBr and CuI 0.5 to 0.8 eV too wide.", "At each structure's end our DFT code searched for a lower electronic state, with the net spin held, since that search didn't finish in the perfect cell. The atoms were held in that search, so it can miss a state that is lower only once they have moved. For the states that count it found none more than 0.03 eV lower.", "With r²SCAN, VASP also relaxed the states that are stable or nearly so in a larger supercell, of 120 atoms whose images lie 12.7 Å apart, and corrected them likewise. That changed their energies by +0.03 eV at +1, −0.06 eV at 0 and +0.12 eV at −1. DD-RSH-CAM wasn't run in that cell, and its energies at those charges are given the same changes. A still larger cell might move a level by up to as much again, either way. Any other charge takes the change of the nearest one that was repeated.", "As the Fermi level rises through the gap, the defect's charge seems to go from +1 to 0. (+1/0) isn't settled, and came out 1.25 eV above the valence-band top and 1.09 eV below the conduction-band bottom. No negative state was found to be stable in the gap.", "Counting from the valence-band top, the study from r²SCAN's energies, in HSE06's gap of 2.0 eV, has (+1/0) at 1.49 eV; (0/−1) at 1.93 eV. That puts (+1/0) 0.54 eV and (0/−1) 0.10 eV below HSE06's conduction-band bottom.", "At a charge of +1, it has 2 O at 2.18 Å, where Cu had 2 O at 1.84 Å. At a charge of 0, with one unpaired electron, it has 2 O at 2.28 Å, where Cu had 2 O at 1.84 Å.", "The defect's own relaxation in DD-RSH-CAM gained 0.07 eV at +1, 0.11 eV at 0 and 0.19 eV at −1.", "The following capture's numbers are only for information, and aren't settled, since its level isn't. At a charge of 0 the defect can capture a hole from the valence-band top, which frees 1.25 eV. The atoms then move, by 2.4 amu^½ Å in mass-weighted distance, and give 0.22 eV to phonons, so the emission peaks at 1.03 eV. Of that relaxation, 0.04 eV is the correction for the cell's size, mostly for the ions' polarisation beyond it. The motion and its forces are only those within the cell. By the forces that set off that motion, the phonons' mean energy is 47 meV, and so the Huang–Rhys factor is 4.7. That makes the band 0.24 eV wide at half its height in the cold, and 0.28 eV at 300 K. The two states' parabolas cross 1.2 eV up, which is the classical barrier to capture without light. Any error in DD-RSH-CAM's gap passes into these energies."]}, "run_times": ["HSE06 single point, with a search for lower states, in our DFT code, 2 runs (54 atoms): 250 to 329 s each on 8 vCPUs (AMD EPYC, Intel Xeon).", "HSE06 relaxation, with a search for lower states, in our DFT code, 4 runs (54 atoms): 165 to 2,237 s each on 8 vCPUs (AMD EPYC, Intel Xeon).", "HSE06 band edges of the host in our DFT code (6 atoms): 7 s on 16 vCPUs (AMD EPYC).", "DD-RSH-CAM single point, with a search for lower states, in our DFT code, 2 runs (54 atoms): 245 to 2,139 s each on 8 vCPUs (AMD EPYC, Intel Xeon).", "DD-RSH-CAM relaxation, with a search for lower states, in our DFT code, 5 runs (54 atoms): 234 to 4,667 s each on 8 vCPUs (AMD EPYC, Intel Xeon).", "DD-RSH-CAM band edges of the host in our DFT code (6 atoms): 8 s on 16 vCPUs (AMD EPYC).", "HSE06 single point of a reference in our DFT code, 2 runs (1 to 2 atoms): 22 to 38 s each on 8 vCPUs (AMD EPYC).", "r²SCAN single point, with a search for lower states, in our DFT code, 4 runs (54 atoms): 80 to 151 s each on 8 vCPUs (AMD EPYC, Intel Xeon).", "r²SCAN single point of a reference in our DFT code, 2 runs (1 to 2 atoms): 3 to 4 s each on 8 vCPUs (AMD EPYC).", "G₀W₀ of the host in our DFT code (6 atoms): 28 s on 16 vCPUs (Intel Xeon).", "G₀W₀ of a doped supercell in our DFT code, 2 runs (54 atoms): 80 to 82 s each on 16 vCPUs (Intel Xeon)."]}